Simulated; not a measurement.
{"formula": "Fe3(PO4)2(OH)2", "space_group": "P2_1/c", "property": "dielectric response", "method": {"name": "r²SCAN+U (U = 2.5 eV on Fe) finite displacements for the vibrations and the Born charges, by forces and Berry phases, and HSE06 perturbation theory for the electronic permittivity, at 0 K, in its magnetic order", "program": "dft", "known_error": "In our tests of this method on magnetic insulators in which HSE06 gave a value, most of them with a U, the electronic permittivity was typically 5% from the measured one (12 crystals, whose mean errors reached 10%), and the static one typically 7% (15, many measured at room temperature, whose mean errors reached 21%), but no tested crystal was molecular or hydrogen-bonded."}, "notes": ["Perturbation theory here doesn't take r²SCAN with spin, so the electronic permittivity is HSE06's, on the same structure.", "Harmonic stretches of bonds to H lie several per cent above the real ones.", "Any group that turns in the real crystal, and would add to the static permittivity, is held here in one orientation.", "The indices and the reflectance, at normal incidence, hold well below the gap and above the vibrations, and the polarisability is by Clausius and Mossotti's relation. A single permittivity is a mean over directions, and the single index and the reflectance follow from the mean electronic permittivity. The principal indices are listed lowest first, and the birefringence is their spread.", "Tensors have x along a and y in the plane of a and b, and a Born tensor is that of the atom at its site's listed position, with a row for each direction of the field. An element's sites are numbered in the structure's order.", "The listed frequencies are harmonic, at Γ and transverse, with each degenerate set given once. Stability away from Γ wasn't calculated.", "The remaining notes are on the crystal's structure and ground state.", "In our tests on oxides, the gap in r²SCAN with a U missed measured ones by 0.5 eV on average, and was about as often too wide as too narrow.", "r²SCAN+U can choose the wrong magnetic order, or give one to a crystal that really has none."], "caution": "Some of these results are doubtful; see the notes after them.", "structure": {"cell": {"a": 7.226, "b": 7.6, "c": 7.52, "beta": 119.88}, "sites": [["Fe", "2a", 0, 0, 0], ["Fe", "4e", 0.2675, 0.2312, 0.4907], ["H", "4e", 0.3943, 0.0633, 0.2966], ["P", "4e", 0.2467, 0.6091, 0.2417], ["O", "4e", 0.0518, 0.7258, 0.1053], ["O", "4e", 0.1804, 0.0185, 0.8606], ["O", "4e", 0.2641, 0.1348, 0.2377], ["O", "4e", 0.3179, 0.5008, 0.1145], ["O", "4e", 0.4301, 0.7264, 0.3885]], "relaxed_in": "r²SCAN+U (U = 2.5 eV on Fe)", "starting_structure": "a measured one from the Crystallography Open Database"}, "values": {"static_permittivity": 9.75, "electronic_permittivity": 3.79, "ionic_permittivity": 5.96, "refractive_index": 1.95, "principal_refractive_indices": [1.834, 1.988, 2.012], "birefringence": 0.178, "reflectance_below_the_gap": 0.103, "electronic_polarisability_Å3_per_formula_unit": 20.6, "static_permittivity_tensor": [[10.3, 0, -0.36], [0, 9.19, 0], [-0.36, 0, 9.77]], "electronic_permittivity_tensor": [[4.04, 0, 0.07], [0, 3.95, 0], [0.07, 0, 3.37]], "born_charges_e": [{"site": "Fe1", "mean": 1.91, "tensor": [[1.89, -0.46, -0.2], [-0.22, 1.72, 0.18], [-0.11, -0.03, 2.11]]}, {"site": "Fe2", "mean": 4.02, "tensor": [[4.28, -0.2, -0.07], [0.03, 4.01, -0.03], [0.26, -0.1, 3.76]]}, {"site": "H", "mean": 0.58, "tensor": [[0.9, -0.28, 0.2], [-0.3, 0.5, -0.14], [0.14, -0.04, 0.35]]}, {"site": "P", "mean": 4.28, "tensor": [[4.46, 0.64, 0.82], [-0.59, 4.31, 0.17], [-0.15, -0.08, 4.07]]}, {"site": "O1", "mean": -2.02, "tensor": [[-2.25, 0.42, -0.75], [0.86, -2.11, 0.76], [-0.82, 0.65, -1.7]]}, {"site": "O2", "mean": -1.99, "tensor": [[-2.16, 0.77, 0.69], [0.24, -2.07, -0.6], [0.64, -0.81, -1.73]]}, {"site": "O3", "mean": -1.71, "tensor": [[-1.63, 0.16, 0.24], [0.14, -1.25, -0.44], [0.44, -0.16, -2.26]]}, {"site": "O4", "mean": -2.03, "tensor": [[-1.82, 0.18, 0.2], [0.61, -2.59, -1.02], [0.43, -0.92, -1.7]]}, {"site": "O5", "mean": -2.07, "tensor": [[-2.73, -0.87, -1.24], [-0.54, -1.65, -0.65], [-0.9, -0.56, -1.84]]}], "infrared_active_frequencies_cm-1": [102, 108, 120, 137, 141, 169, 181, 183, 194, 201, 220, 224, 230, 264, 265, 279, 288, 304, 306, 321, 329, 347, 352, 356, 385, 393, 433, 461, 473, 488, 504, 536, 552, 593, 594, 596, 600, 799, 821, 971, 987, 1001, 1001, 1036, 1040, 1065, 1077, 1114, 1121, 3464, 3470], "permittivity_that_each_adds": [0.01, 0.06, 0.0, 0.0, 0.07, 0.18, 0.07, 0.74, 0.01, 0.02, 0.01, 0.0, 0.25, 0.15, 0.68, 0.23, 0.01, 0.31, 0.27, 0.26, 0.46, 0.39, 0.19, 0.02, 0.05, 0.02, 0.05, 0.29, 0.01, 0.02, 0.0, 0.0, 0.03, 0.0, 0.11, 0.0, 0.05, 0.06, 0.09, 0.1, 0.12, 0.01, 0.18, 0.14, 0.15, 0.0, 0.03, 0.0, 0.04, 0.01, 0.01], "other_optical_frequencies_cm-1": [66, 90, 124, 134, 147, 165, 177, 190, 194, 212, 213, 240, 247, 248, 273, 293, 297, 315, 339, 351, 373, 380, 381, 397, 438, 462, 468, 503, 562, 566, 588, 589, 604, 605, 784, 787, 962, 981, 1010, 1023, 1025, 1040, 1072, 1081, 1100, 1138, 3462, 3463], "highest_polar_longitudinal_frequency_cm-1": 3490}, "measured": ["Measured: refractive index 1.81 (barbosalite, at 589 nm, mean index, natural mineral, minor Mn)."], "ground_state": {"method": "r²SCAN+U", "program": "dft", "energy_above_hull_meV_per_atom": 0, "magnetic_order": "antiferromagnetic"}, "notes_on_the_results": {"notes": ["Of the 5.96 that the ions add to the mean permittivity, 0.74 comes from the vibration at 183 cm⁻¹ (kinetic energy 58% Fe and 33% O) and 0.68 from that at 265 cm⁻¹ (61% Fe and 36% O). The lowest vibration that adds 0.1 or more is at 169 cm⁻¹ (73% Fe and 25% O), and adds 0.18. The polar vibrations' mean frequency, weighted by what each adds and taken over inverse squares, is 277 cm⁻¹. That leaves out those under 141 cm⁻¹, which together add only 0.07.", "The lowest optical vibration's kinetic energy is 93% O, and the highest one's 94% H.", "Where the gap without exact exchange is narrow or closed, as it is here, HSE06's electronic permittivity can be far off.", "The structure's symmetry forbids piezoelectricity.", "For comparison, the crystal was relaxed again and calculated wholly in PBEsol, with a U of 3.5 eV on Fe. Its volume there is 0.6% smaller. Its gap on the k-mesh is then 1.26 eV. That gives a mean electronic permittivity of 4.59 and a static one of 11.5, with the lowest vibration at 71 cm⁻¹. That relaxation, and any run in PBEsol with phonons or Berry phases, count in this record's times, but not in its values."]}, "run_times": {"this_property": ["r²SCAN+U finite-difference Γ-point phonons with their ground state (34 atoms, 60 k-points, spin-polarised): 52 min on 16 vCPUs (AMD EPYC).", "r²SCAN+U single point with Berry-phase polarisation, 52 runs (34 atoms, 5×5×5 k-mesh, spin-polarised): 55 s to 4.1 min each on 16 vCPUs, summing to 1.8 h.", "HSE06 single point (34 atoms, 3×3×3 k-mesh, spin-polarised): 20 min on 16 vCPUs (Intel Xeon).", "HSE06 DFPT permittivity and Born charges with their ground state (34 atoms, 3×3×3 k-mesh, further k-points of its own for the field's response, spin-polarised): 21 min on 32 vCPUs (Intel Xeon).", "PBEsol+U single point, 3 runs (34 atoms, spin-polarised): from 10 s to 38 s (both of those: 36 k-points) on 16 vCPUs, summing to 79 s.", "PBEsol+U search for the lowest filling of the orbitals (34 atoms, 8 k-points, spin-polarised, light settings): 75 s on 4 vCPUs (Intel Xeon).", "PBEsol+U relaxation (34 atoms, 36 k-points, spin-polarised, 8 steps): 24 s on 16 vCPUs (AMD EPYC).", "PBEsol+U single point with band energies, 2 runs (34 atoms, 120 k-points, spin-polarised): 31 s (bands at 108 k-points) and 1.8 min (bands at 104 k-points) on 16 vCPUs.", "PBEsol+U DFPT Γ-point phonons, permittivity and Born charges with their ground state (34 atoms, 60 k-points, 160-point k-mesh for the field's response in a reduced basis, spin-polarised): 73 min on 32 vCPUs (AMD EPYC).", "Together these used 99 vCPU-hours."]}}